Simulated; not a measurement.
{"formula": "Na2UTe2O10", "space_group": "C2/m", "property": "surface energy and band edges", "of": {"face": "(2 0 -1)", "termination": "O, with Na at 0.30 Å beneath it as cut"}, "method": {"name": "r²SCAN on a slab, with HSE06 for the band edges that are marked so", "program": "dft", "known_error": "In our tests on ten faces, ionisation energies were on average 0.4 eV off in HSE06 and 0.8 in r²SCAN, and up to 1.1 and 1.7 too low (MgO), and seven faces' affinities 0.3 and 0.4 eV off on average, and up to 0.9 and 1.2; the surface energy is untested."}, "notes": ["The cut breaks 14.7 Na–O (2.75 to 2.82 Å) and 4.9 Te–O (2.00 Å) bonds per nm², for the two new faces together.", "The slab is bare and stoichiometric. A learned potential (PET-OMat) chose its cut and starting positions, from which r²SCAN relaxed it, with its middle held. A reconstruction may have been missed.", "The remaining notes are on the crystal's structure and ground state.", "Where empty 5f levels set the gap, that in r²SCAN can be far narrower than a hybrid functional's, and we haven't tested it against measurement.", "With spin–orbit coupling a gap in r²SCAN is usually too narrow, so it needn't be nearer the real one than the gap without."], "values": {"surface_energy_J_per_m2": 0.45, "ionisation_energy_eV": 7.59, "electron_affinity_eV": 5.17, "ionisation_energy_hse06_eV": 8.47, "electron_affinity_hse06_eV": 4.53, "gap_at_face_eV": 2.41, "tensile_surface_stress_averaged_over_directions_N_per_m": 0.3, "outer_atoms_move_out_from_slab_middle_A": {"O": 0.16}}, "structure": {"cell": {"a": 12.559, "b": 3.894, "c": 8.565, "beta": 91.88}, "sites": [["Na", "4i", 0.282, 0, 0.2128], ["U", "2a", 0, 0, 0], ["Te", "4i", 0.4337, 0, 0.6477], ["O", "4i", 0.0486, 0, 0.3109], ["O", "4i", 0.1435, 0, 0.9816], ["O", "4i", 0.2943, 0, 0.693], ["O", "4i", 0.416, 0, 0.422], ["O", "4i", 0.4997, 0, 0.8544]], "relaxed_in": "r²SCAN", "starting_structure": "a calculated one from the Open Quantum Materials Database", "slab": {"atoms": 60, "thickness_A": 20.6, "surface_cell": {"a": 3.89, "b": 10.63, "gamma": 79.5}}}, "ground_state": {"method": "r²SCAN", "program": "dft", "energy_above_hull_meV_per_atom": 28, "magnetic_order": "none"}, "notes_on_the_results": {"notes": ["The band edges in HSE06 rest on its gap for the crystal, of 3.94 eV. Spin–orbit coupling, which is left out, may narrow this gap, as it does those of UO₃'s forms by 0.4 to 1.0 eV (Wei et al., 2025). Without it, HSE06's gaps for four of those are 0.3 to 1.3 eV wider than the measured ones. A uranyl group also absorbs light from about 2.5 eV (Skrodzki et al., 2018, Sci. Rep. 8, 11629), by an excitation within the group, which a band gap leaves out.", "The values leave out spin–orbit coupling, which takes the crystal's gap from 2.41 to 2.19 eV, and can move both band edges."]}, "run_times": {"this_property": ["The learned potential PET-OMat, first guess at the structure, which DFT may not use (15 atoms): 13 s on 4 vCPUs (Intel Xeon).", "The learned potential PET-OMat, screening and relaxations of candidate slabs, 3 runs (at most 128 atoms): from 2.4 min (1 face) to 14 min (14 faces) on 16 vCPUs (AMD EPYC), summing to 20 min.", "r²SCAN relaxation in a fixed cell, 6 runs (cell with vacuum): from 20 s (30 atoms, 10 k-points, 6 steps) to 47 s (60 atoms, 10 k-points, 8 steps) on 16 vCPUs (AMD EPYC), summing to 3.3 min.", "r²SCAN single point, 6 runs (cell with vacuum): from 15 s (30 atoms, 18 k-points) to 31 s (60 atoms, 12 k-points) on 16 vCPUs (AMD EPYC), summing to 2.2 min.", "r²SCAN single point, 6 runs: from 14 s (15 atoms, 72 k-points) to 63 s (45 atoms, 8 k-points, cell with vacuum) on 4 vCPUs, summing to 2.8 min.", "r²SCAN single point with band energies, 3 runs (cell with vacuum): from 39 s (45 atoms, 18 k-points, bands at 26 k-points) to 52 s (45 atoms, 36 k-points, bands at 32 k-points) on 16 vCPUs (AMD EPYC), summing to 2.3 min.", "r²SCAN single point with band energies (15 atoms, 48 k-points, bands at 1 k-point): 10 s on 4 vCPUs (AMD EPYC).", "HSE06 single point with band energies (15 atoms, 48 k-points, bands at 3 k-points): 82 s on 16 vCPUs (AMD EPYC).", "HSE06 single point, 3 runs (8 k-points, cell with vacuum): from 3.4 min (30 atoms) to 22 min (45 atoms) on 16 vCPUs (AMD EPYC), summing to 32 min.", "Together these used 16 vCPU-hours.", "These runs were for 3 cuts of its faces together."]}}